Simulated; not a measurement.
{"formula": "SrPtSn", "space_group": "P-62m", "property": "optical response and colour of a metal", "method": {"name": "r²SCAN", "program": "dft", "known_error": "In our tests on 21 metals, its reflectance near 633 nm missed the measured one by 4 percentage points in the median, but by 19 to 28 in copper, TiN and AuAl₂, and in an earlier test by 38 in VN."}, "notes": ["The spectrum is that of independent particles, without local fields or spin–orbit coupling. The free electrons' damping isn't calculated, but taken as 0.1 eV. The transitions between bands are smeared by 0.1 eV, and their lifetimes, which would smooth peaks and dips, are left out.", "A reflectance is a flat surface's at normal incidence, and the colour is that of its mirror reflection in daylight. They and ε are means over polarisations. The film is free-standing and has that mean ε, and the sunlight is AM1.5G. The sphere is far smaller than the wavelength, and a value for a range is a mean over photon energy.", "The lowest plasmon is taken as the first energy at which ε₁ rises through zero with an ε₂ under 2, or under 5 if that zero is sharp. The strongest peak of energy loss can lie far higher. Over 8 eV ε₁ often grazes zero, so the plasmon can be many eV wide, and another zero could have counted. Its energy hasn't been tested against measurement."], "structure": {"cell": {"a": 7.6, "c": 4.339}, "sites": [["Sr", "3f", 0.4153, 0, 0], ["Pt", "1a", 0, 0, 0], ["Pt", "2d", "1/3", "2/3", 0.5], ["Sn", "3g", 0.7536, 0, 0.5]], "relaxed_in": "r²SCAN", "starting_structure": "a calculated one from the Alexandria database"}, "values": {"unscreened_plasma_energy_of_free_electrons_eV": 3.69, "least_unscreened_plasma_energy_over_polarisations_eV": 3.12, "polarisation_of_plasmon_and_onset": "across c", "lowest_plasmon_eV": 12.81, "interband_onset_eV": null, "reflectance_percent": {"450 nm": 44, "550 nm": 55, "633 nm": 52, "650 nm": 52}, "permittivity_at_633_nm": {"ε1": -1.6, "ε2": 18}, "interband_ε2": {"0.5 eV": 47, "0.75 eV": 22, "1 eV": 26, "1.25 eV": 22, "1.5 eV": 17, "2 eV": 18, "3 eV": 12, "5 eV": 7.0}, "plasmonic_quality_−ε1/ε2_at_633_nm": 0.09, "colour_CIELAB": {"L*": 78, "a*": -2, "b*": 9, "C*": 9}, "sunlight_absorbed_by_an_opaque_piece_percent": 47, "daylight_through_a_10_nm_film_percent": 33, "width_of_hyperbolic_range_eV": 0.0, "absorption_of_a_small_sphere_in_water_um2_per_um3": {"400 to 700 nm": 19, "700 to 1350 nm": 5.9}, "mean_interband_ε2_from_800_to_2500_nm": 25}, "ground_state": {"method": "r²SCAN", "program": "dft", "energy_above_hull_meV_per_atom": 52, "magnetic_order": "none"}, "notes_on_the_results": {"notes": ["The free electrons' plasma energy is 3.69 eV (3.9 across c and 3.1 along c). The plasmon is given for light polarised across c, where the crystal conducts best. That polarisation's ε₁ first rises through zero at 1.59 eV, but with an ε₂ of 19 that is too damped to count as a plasmon. The lowest zero that is sharp, or has little loss, is the plasmon at 12.81 eV.", "Up to 8 eV, the mean ε₂ of the transitions between bands has a local peak of 12 at 3.0 eV. For light polarised across c, the ε₂ of the transitions between bands is already over 1 at 0.3 eV, the lowest energy that is looked at, so no onset is given. A clear window, in which it stays under 1 just above the plasmon, is looked for only where the plasmon lies under 5 eV.", "At 633 nm, by axis, ε is −5.0 + 23i across c and 5.2 + 10i along c. Depending on the polarisation, it reflects 60% across c and 37% along c, a contrast of 23 points.", "The absorption of a small sphere of it in water has no strong, clear peak between 0.5 and 5 eV, but rises to 69 μm² per μm³ by 5 eV. The sphere's plasmon needs ε₁ near −3.5 and a small ε₂.", "From 1.80 eV to 3.32 eV, ε₁ is negative for one polarisation and positive for another, and that is the widest of several such stretches. But to count as hyperbolic it has to be larger in size than ε₂ in both, and no such range is 0.05 eV wide. Within that stretch it comes nearest at 2.24 eV, where ε is −9.3 + 13i across c and 7.9 + 11i along c.", "The remaining notes are on the crystal's structure and ground state.", "The crystal lies 52 meV per atom above another structure of this formula, a measured one (COD 1535520) in space group Pnma."]}, "run_times": {"this_property": ["r²SCAN single point with independent-particle optics (9 atoms, 360 k-points, 156 bands, k·p interpolation between the k-points): 2.5 min on 4 vCPUs (Intel Xeon)."]}}